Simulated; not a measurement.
{"formula": "Zn2Fe7O12", "space_group": "I4_1/amd", "property": "magnetocrystalline anisotropy and orbital moments", "method": {"name": "r²SCAN with spin–orbit coupling, by second variation with a local stand-in for r²SCAN's exchange–correlation kernel in the spins' response", "program": "dft", "known_error": "On insulators with first-row d³ or high-spin d⁵ ions in our tests, it missed the measured anisotropy by up to 0.35 meV per magnetic atom."}, "notes": ["The finest k-mesh has 1,176 points, with 244 empty bands and a smearing of 0.1 eV.", "The remaining notes are on the crystal's structure and ground state.", "In our tests on oxides, the gap in r²SCAN with a U missed measured ones by 0.5 eV on average, and was about as often too wide as too narrow.", "r²SCAN+U can choose the wrong magnetic order, or give one to a crystal that really has none."], "caution": "Some of these results are doubtful; see the notes after them.", "structure": {"origin_choice": 2, "cell": {"a": 5.968, "c": 25.561}, "sites": [["Zn", "8e", 0, 0.25, 0.2082], ["Fe", "4a", 0, 0.75, 0.125], ["Fe", "8c", 0, 0, 0], ["Fe", "16h", 0, 0.0003, 0.333], ["O", "16h", 0, 0.0184, 0.4129], ["O", "16h", 0, 0.0183, 0.7467], ["O", "16h", 0, 0.0199, 0.079]], "relaxed_in": "r²SCAN+U (U = 2.5 eV on Fe)", "starting_structure": "a calculated one from the Materials Project"}, "values": {"anisotropy_constant_MJ_per_m3": null}, "ground_state": {"method": "r²SCAN+U", "program": "dft", "energy_above_hull_meV_per_atom": 6, "magnetic_order": "ferrimagnetic"}, "notes_on_the_results": {"notes": ["None of the figures below is given as a value, since r²SCAN loses the gap that the crystal has in its ground state.", "Spin–orbit coupling is added to the collinear state by second variation. In r²SCAN the spin moments within atomic spheres are Zn 0.03, Fe1 −3.64, Fe2 3.86, Fe3 3.85, O1 0.32, O2 0.32, O3 0.12 μB. This calculation leaves out the U, so its moments and gap differ from the ground state's. The net spin moment gives μ₀M = 1.24 T. The magnetic atoms are taken to be those of Fe1, Fe2 and Fe3.", "The easy axis comes out as c. Spins at right angles to it, along a, cost 0.043 meV per magnetic atom more, so K = 0.210 MJ/m³, to within about 0.043 from the k-points and their smearing.", "Orbital moments within atomic spheres, in second variation, with the spins along c and then along a, and positive where parallel to the atom's spin: Fe1 0.034 and 0.025; Fe2 0.017 and 0.016; Fe3 0.017 and 0.018 μB.", "In the calculated order, spins are parallel out to 3.01 Å, and opposed in all of the Fe1–Fe3 pairs at 3.51 Å and in all of the Fe1–Fe2 pairs at 3.53 Å. An element's sites are numbered as they come in the structure. The real crystal's pattern can be another."]}, "run_times": {"this_property": ["r²SCAN single point with force-theorem magnetic anisotropy, 3 runs (42 atoms, spin-polarised): from 2.0 min (75 k-points) to 11 min (147 k-points, 1,176-point k-mesh for the non-self-consistent bands) on 16 vCPUs (AMD EPYC), summing to 16 min.", "pymatgen, Ewald sums of magnetic dipoles: 2 s on 4 vCPUs (AMD EPYC).", "Together these used 4.4 vCPU-hours."]}}